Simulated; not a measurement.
{"title": "H* + H* → H₂(g), at the two atoms of one dimer (Ge–H and Ge–H) on H-covered Ge(001)-2×1", "sort": "recombinative desorption", "process": "epitaxy on Ge from the vapour, or its doping, pretreatment or contamination", "equation": "H* + H* → H₂(g)", "surface": "H-covered Ge(001)-2×1: rows of dimers, eight to a cell. Each dangling bond bears H. The site is the two atoms of one dimer (Ge and Ge), which each bear H. In the equation, * marks a group on the surface.", "series": [{"series": "recombinative desorption, as the crystal changes (reaction: H* + H* → H₂(g); face: (001)-2×1; cover of the other sites: H; site: the two atoms of one dimer)", "what_changes": "the crystal", "here": "Ge, at the two atoms of one dimer (Ge–H and Ge–H)"}, {"series": "recombinative desorption, as the cover of the other sites changes (reaction: H* + H* → H₂(g); crystal: Ge; face: (001)-2×1; at the two atoms of one dimer (Ge–H and Ge–H))", "what_changes": "the cover of the other sites", "here": "H"}, {"series": "recombinative desorption, as the reaction changes (crystal: Ge; face: (001)-2×1; cover of the other sites: H; site: the two atoms of one dimer)", "what_changes": "the reaction", "here": "H* + H* → H₂(g), at the two atoms of one dimer (Ge–H and Ge–H)"}, {"series": "recombinative desorption, as the crystal changes (reaction: H* + H* → H₂(g); face: (001)-2×1; cover of the other sites: H; strain: that of growth on Ge; at the two atoms of one dimer (Ge–H and Ge–H))", "what_changes": "the crystal", "here": "Ge"}, {"series": "recombinative desorption, as the face changes (reaction: H* + H* → H₂(g); crystal: Ge; cover of the other sites: H)", "what_changes": "the face", "here": "(001)-2×1, at the two atoms of one dimer (Ge–H and Ge–H)"}, {"series": "recombinative desorption, as the site changes (reaction: H* + H* → H₂(g); crystal: Ge; face: (001)-2×1; cover of the other sites: H)", "what_changes": "the site", "here": "at the two atoms of one dimer (Ge–H and Ge–H)"}, {"series": "recombinative desorption, as the site's atoms change (reaction: H* + H* → H₂(g); crystal: Ge; face: (001)-2×1; cover of the other sites: H; site: the two atoms of one dimer)", "what_changes": "the site's atoms", "here": "at the two atoms of one dimer (Ge–H and Ge–H)"}, {"series": "recombinative desorption, as the strain changes (reaction: H* + H* → H₂(g); crystal: Ge; face: (001)-2×1; cover of the other sites: H; at the two atoms of one dimer (Ge–H and Ge–H))", "what_changes": "the strain", "here": "none"}, {"series": "recombinative desorption, as the top layers change (reaction: H* + H* → H₂(g); crystal: Ge; face: (001)-2×1; cover of the other sites: H; site: the two atoms of one dimer)", "what_changes": "the top layers", "here": "the crystal's own, at the two atoms of one dimer (Ge–H and Ge–H)"}], "method": {"slab": "The slab has 7 atomic layers, and was built at the bulk's r²SCAN+rVV10 lattice constants. Its lowest two layers are held, as is the underside's ending of H. The top's reconstruction and cover were chosen, and weren't tested against others. For this record DFT relaxed all but the 64 held atoms of the slab's 160 (Ge₁₁₂H₄₈), in a periodic cell of 16.00 by 16.00 Å at 90° (2.56 nm²) that is 27.5 Å high.", "dft": "Plane-wave PAW DFT in our DFT code, with a cutoff of 510 eV (around which the plane waves fade out), the single k-point (0.25, 0.25), Gaussian smearing of 0.02 eV and a dipole correction. Each gas is one molecule in a box, at the same cutoff. Structures were converged on r²SCAN+rVV10's own forces, to 0.03 eV/Å unless a doubt says otherwise, by our optimiser, in which a learned potential only chooses the next point. Each energy is then a single point with a search for lower electronic states, magnetic ones included. The values in HSE06-D3(BJ), rev-vdW-DF2 and RPBE are such single points on r²SCAN+rVV10's structures, and not those methods' own minima or saddles. RPBE has no dispersion term, so can put a state that dispersion binds, as it does a large adsorbed molecule, far too high.", "search": "Paths were searched with the potential PET-MAD (PET-MAD-S 1.6, learned from r²SCAN without spin), with D3(BJ) added. From 3 choices of reacting atoms it relaxed 190 poses with the bonds half made, tried to climb from 3 of them to saddles, and drove the bonds from 20 other starts, and found 23 paths, repeats included. One of the lowest paths was then tried in DFT. Each saddle has a negative curvature in DFT, and was followed down on both sides. A lower path, or another reaction altogether, may exist.", "clusters": "A value “on a cluster” is the slab's in HSE06-D3(BJ), plus the named method's less HSE06-D3(BJ)'s on H14Ge9, which is cut from each structure around the reacting atoms, with H on its 12 cut bonds. A gas is its own cluster. Those runs are our DFT code's, all-electron and scalar-relativistic, with the functionals in x2c-TZVPPall with added diffuse functions, and with no counterpoise correction. Whatever the cluster leaves out, such as most of a molecule's binding by dispersion, stays the hybrid's. As a test of the cut, the change from r²SCAN+rVV10 to HSE06-D3(BJ) in the barrier differs by 0.00 eV between cluster and slab, or 0% of that value.", "zero_point_terms": "They are harmonic, from the vibrations of 8 atoms at and around the reacting bonds, with all the others held. Each is for r²SCAN+rVV10's own states, and needn't suit a method whose value is between others.", "warnings": "The optimiser's points go through the program's interface for dynamics, which can warn of a trajectory's energy whenever the search jumps to an unrelated structure. A real change of electronic state at a given structure shows against its single point, and is then listed as a doubt."}, "known_errors": ["This sort of step missed our check against measurements. Against 6 measured barriers to the desorption of H₂ from Si, Ge and diamond, and of HCl and HBr from Ge, with zero-point terms added and the lowest of our mechanisms for each, r²SCAN+rVV10 was off by 0.33 eV on average (15% of their mean size), and too high in 4. On the same structures the error was 0.34 eV (15%) in HSE06-D3(BJ), 0.43 eV (19%) in rev-vdW-DF2, 0.49 eV (21%) in RPBE. Of 8 differences over 0.3 eV between those cases, r²SCAN+rVV10 had the right sign in 8, and was off by 0.63 eV (39%) on average. Most of the references rest on desorption peaks with an assumed prefactor, and are uncertain by about 15%. The largest misses, on diamond, are each for one mechanism. ", "In 94 random steps of this kind, a second search with two to four times the tries found a path more than 0.1 eV lower, or one with no barrier, in 6, where barriers averaged 1.0 eV. Six slower ones hadn't ended, and neither search can find a mechanism that wasn't among its routes.", "On our structures, mostly of non-metals, VASP's single points repeated 133 of r²SCAN+rVV10's barriers to 0.008 eV on average (1% of their mean size), and 159 reaction energies to 0.012 eV (1%). A finer k-mesh moved such values by under 0.01 eV on average (under 1%), and by 0.17 eV at most.", "Energies are electronic ones, extrapolated to no smearing, with no zero-point, thermal or entropy terms and no spin–orbit coupling. They hold for this slab and coverage, and the slab's size wasn't varied for this case."], "reacting_bonds": {"site_and_mechanism": "the two groups join and leave", "bonds_to_form": ["H159–H160"], "bonds_to_break": ["Ge11–H159", "Ge12–H160"], "pairs_that_the_search_drew_together": ["Ge11–H160"]}, "outcome": "One saddle was found on the path.", "values": [{"quantity": "barrier", "definition": "The energy of the saddle less that of the surface before the step.", "eV": {"r²SCAN+rVV10": 2.14, "HSE06-D3(BJ)": 2.2, "rev-vdW-DF2": 1.83, "RPBE": 1.91, "ωB97M-V on a cluster": 2.53}, "agreement": "The slab's 3 methods with dispersion span 0.37 eV, or 17% of r²SCAN+rVV10's value.", "zero_point_term_to_add_eV": {"r²SCAN+rVV10": -0.12}}, {"quantity": "reverse barrier", "definition": "The energy of the saddle less that of the path's end.", "eV": {"r²SCAN+rVV10": 0.79, "HSE06-D3(BJ)": 0.88, "rev-vdW-DF2": 0.92, "RPBE": 1.03, "ωB97M-V on a cluster": 1.11}, "agreement": "The slab's 3 methods with dispersion span 0.13 eV, or 16% of r²SCAN+rVV10's value.", "zero_point_term_to_add_eV": {"r²SCAN+rVV10": -0.04}}, {"quantity": "reaction energy", "definition": "The energy of the products apart less that of the surface before the step. It's negative where the step releases energy. The surface after is the lowest of 3 relaxed forms.", "eV": {"r²SCAN+rVV10": 1.41, "HSE06-D3(BJ)": 1.4, "rev-vdW-DF2": 0.97, "RPBE": 0.86, "ωB97M-V on a cluster": 1.51}, "agreement": "The slab's 3 methods with dispersion agree on the sign, and span 0.44 eV, or 31% of r²SCAN+rVV10's value. RPBE, without dispersion, has the same sign as r²SCAN+rVV10.", "zero_point_term_to_add_eV": {"r²SCAN+rVV10": -0.13}}, {"quantity": "reaction energy before anything leaves", "definition": "The energy of the path's end less that of the surface before the step.", "eV": {"r²SCAN+rVV10": 1.36, "HSE06-D3(BJ)": 1.32, "rev-vdW-DF2": 0.92, "RPBE": 0.88, "ωB97M-V on a cluster": 1.42}, "agreement": "The slab's 3 methods with dispersion agree on the sign, and span 0.44 eV, or 32% of r²SCAN+rVV10's value. RPBE, without dispersion, has the same sign as r²SCAN+rVV10.", "zero_point_term_to_add_eV": {"r²SCAN+rVV10": -0.08}}, {"quantity": "desorption energy of what leaves", "definition": "The energy of the products apart less that of the path's end. It includes the surface's relaxation afterwards, and no barrier to it was searched for.", "eV": {"r²SCAN+rVV10": 0.05, "HSE06-D3(BJ)": 0.08, "rev-vdW-DF2": 0.06, "RPBE": -0.02, "ωB97M-V on a cluster": 0.09}, "agreement": "The slab's 3 methods with dispersion agree on the sign, and span 0.03 eV.", "zero_point_term_to_add_eV": {"r²SCAN+rVV10": -0.05}}], "rate_constants": {"about": "log₁₀ of rates in s⁻¹ over one saddle at one site, by harmonic transition-state theory. Each takes its method's energies, and r²SCAN+rVV10's quantum vibrations of the atoms that the zero-point terms cover, with those under 50 cm⁻¹ raised to that. The spread is that of the methods with dispersion. It isn't the whole error, since tunnelling, other paths, anharmonic motion and the other atoms' entropy are left out. None is given where a barrier is too low for the theory, or from a molecule that the method binds by under 3kT. They haven't been checked against measurements, and aren't rates of growth or etching.", "tables": [{"of": "From the surface before the step over the saddle.", "rates": [{"celsius": 300, "log10_per_second": {"r²SCAN+rVV10": -4.3, "HSE06-D3(BJ)": -4.8, "rev-vdW-DF2": -1.6, "RPBE": -2.3, "ωB97M-V on a cluster": -7.7}, "spread_in_decades": 6.1}, {"celsius": 400, "log10_per_second": {"r²SCAN+rVV10": -1.6, "HSE06-D3(BJ)": -2.0, "rev-vdW-DF2": 0.7, "RPBE": 0.1, "ωB97M-V on a cluster": -4.5}, "spread_in_decades": 5.2}, {"celsius": 500, "log10_per_second": {"r²SCAN+rVV10": 0.4, "HSE06-D3(BJ)": 0.0, "rev-vdW-DF2": 2.4, "RPBE": 1.9, "ωB97M-V on a cluster": -2.1}, "spread_in_decades": 4.5}]}]}, "states": {"about": "All of these are r²SCAN+rVV10's, unless a key names another method. An atom's number is its place in the cell, and a bonded neighbour is any atom within about 1.3 times the sum of the covalent radii, which at a saddle can be a mere contact. Energies count from the surface before the step, with any arriving gas far away. An imaginary wavenumber is from DFT's curvature along a direction that the optimiser's model gave, so its size is a lower limit. Stiff vibrations are the harmonic ones above 1300 cm⁻¹, of the atoms around the reacting bonds alone. Bader's charges are left out where their basins were doubtful, and on a slab with covalent bonds between like atoms, where their signs can mislead. Löwdin's are on another scale, and are too positive by the electrons that their orbitals miss, as their mean shows. A slab's gap and edges are those of the whole thin slab at its k-points, surface states and underside included, so they aren't the material's own. Those points omit Γ, so they can overstate even the slab's gap, and serve only to compare states. Where a molecule has no bound empty level, its LUMO is a state of its box. The dipole is the whole cell's, and is positive where its positive end is on top.", "in_order": [{"state": "the surface before the step", "is": "a minimum", "energy_eV": 0.0, "lengths_Å": {"H159–H160": 3.57, "Ge11–H159": 1.54, "Ge12–H160": 1.54, "Ge11–H160": 3.36}, "stiff_vibrations_per_cm": [2048, 2054], "bonded_neighbours_Å": {"Ge11": "H159 1.54, Ge23 2.45, Ge27 2.45, Ge12 2.50", "Ge12": "H160 1.54, Ge28 2.45, Ge24 2.45, Ge11 2.50", "H159": "Ge11 1.54", "H160": "Ge12 1.54"}, "loewdin_charges_e": {"Ge11": 0.1, "Ge12": 0.1, "H159": -0.02, "H160": -0.02, "mean of all atoms": 0.03}, "gap_eV": {"r²SCAN+rVV10": 1.78, "HSE06-D3(BJ)": 2.17}, "band_edges_from_the_vacuum_eV": {"r²SCAN+rVV10": {"highest_filled": -5.12, "lowest_empty": -3.34}, "HSE06-D3(BJ)": {"highest_filled": -5.29, "lowest_empty": -3.12}}, "dipole_e_Å": 0.2}, {"state": "the path's start", "is": "a minimum", "energy_eV": 0.0, "lengths_Å": {"H159–H160": 3.57, "Ge11–H159": 1.54, "Ge12–H160": 1.54, "Ge11–H160": 3.36}}, {"state": "the saddle", "is": "a saddle", "energy_eV": 2.14, "lengths_Å": {"H159–H160": 0.95, "Ge11–H159": 1.84, "Ge12–H160": 1.96, "Ge11–H160": 2.18}, "angles_deg": {"Ge11–H159–H160": 98, "Ge12–H160–H159": 132}, "imaginary_wavenumber_per_cm": 894, "stiff_vibrations_per_cm": [1685], "bonded_neighbours_Å": {"Ge11": "H159 1.84, Ge23 2.45, Ge27 2.45, Ge12 2.54", "Ge12": "H160 1.96, Ge28 2.48, Ge24 2.48, Ge11 2.54", "H159": "H160 0.95, Ge11 1.84", "H160": "H159 0.95, Ge12 1.96"}, "loewdin_charges_e": {"Ge11": 0.15, "Ge12": -0.1, "H159": 0.0, "H160": 0.09, "mean of all atoms": 0.03}, "gap_eV": {"r²SCAN+rVV10": 1.51, "HSE06-D3(BJ)": 1.87}, "dipole_e_Å": 0.16}, {"state": "the path's end", "is": "a minimum", "energy_eV": 1.36, "lengths_Å": {"H159–H160": 0.75, "Ge11–H159": 3.12, "Ge12–H160": 4.09, "Ge11–H160": 2.97}, "stiff_vibrations_per_cm": [4369], "bonded_neighbours_Å": {"Ge11": "Ge23 2.44, Ge27 2.44, Ge12 2.51", "Ge12": "Ge11 2.51, Ge28 2.52, Ge24 2.52", "H159": "H160 0.75", "H160": "H159 0.75"}, "loewdin_charges_e": {"Ge11": 0.22, "Ge12": -0.11, "H159": 0.05, "H160": 0.04, "mean of all atoms": 0.03}, "gap_eV": {"r²SCAN+rVV10": 1.2, "HSE06-D3(BJ)": 1.59}, "dipole_e_Å": 0.17}, {"state": "the surface after the step", "is": "a minimum", "bonded_neighbours_Å": {"Ge11": "Ge23 2.44, Ge27 2.44, Ge12 2.50", "Ge12": "Ge11 2.50, Ge28 2.52, Ge24 2.52"}, "loewdin_charges_e": {"Ge11": 0.21, "Ge12": -0.1, "mean of all atoms": 0.03}, "gap_eV": {"r²SCAN+rVV10": 1.12, "HSE06-D3(BJ)": 1.5}, "band_edges_from_the_vacuum_eV": {"r²SCAN+rVV10": {"highest_filled": -5.08, "lowest_empty": -3.96}, "HSE06-D3(BJ)": {"highest_filled": -5.24, "lowest_empty": -3.74}}, "dipole_e_Å": 0.15}, {"state": "the leaving gas", "is": "a molecule of H₂", "lengths_Å": {"H159–H160": 0.74}, "stiff_vibrations_per_cm": [4432], "bonded_neighbours_Å": {"H159": "H160 0.74", "H160": "H159 0.74"}, "loewdin_charges_e": {"H159": 0.04, "H160": 0.04, "mean of all atoms": 0.04}, "homo_lumo_gap_eV": {"r²SCAN+rVV10": 10.91, "HSE06-D3(BJ)": 11.49}}]}, "structures": {"about": "Positions in Å of the reacting groups and the atoms that hold them, with the vacuum along +z. The slab is periodic in its plane, so two bonded atoms may be printed a cell apart. The minima and saddles are r²SCAN+rVV10's.", "the path's start": "Ge11 8.75 8.00 15.33; Ge12 11.25 8.00 15.33; Ge23 8.12 6.00 14.07; Ge24 11.88 6.00 14.07; Ge27 8.12 10.00 14.07; Ge28 11.88 10.00 14.07; H159 8.22 8.00 16.78; H160 11.78 8.00 16.78", "the saddle": "Ge11 8.86 8.00 15.13; Ge12 11.37 8.00 15.53; Ge23 8.08 5.94 14.06; Ge24 11.92 6.04 14.10; Ge27 8.08 10.06 14.05; Ge28 11.92 9.95 14.11; H159 9.08 7.98 16.96; H160 10.03 7.98 16.97", "the path's end": "Ge11 9.10 8.00 14.96; Ge12 11.48 8.00 15.74; Ge23 8.10 5.96 14.07; Ge24 11.89 6.10 14.13; Ge27 8.10 10.04 14.07; Ge28 11.89 9.90 14.13; H159 7.17 8.02 17.41; H160 7.87 8.01 17.67"}, "run_times": ["relaxations with the learned potential PET-MAD and D3(BJ) (160 atoms): 31 s on 8 vCPUs (AMD EPYC).", "search for the step's paths with the learned potential PET-MAD and D3(BJ) (160 atoms): 1,308 s on 16 vCPUs (AMD EPYC).", "r²SCAN+rVV10 relaxation in our DFT code, with the learned potential PET-MAD choosing the steps, 4 runs (158 to 160 atoms): 96 to 204 s each on 16 vCPUs (AMD EPYC).", "r²SCAN+rVV10 single point in our DFT code, with a search for lower electronic states, 8 runs (158 to 160 atoms): 208 to 807 s each on 16 vCPUs (AMD EPYC, Intel Xeon).", "r²SCAN+rVV10 search for saddles and their ends in our DFT code, with the learned potential PET-MAD choosing the steps (160 atoms): 988 s on 16 vCPUs (AMD EPYC).", "r²SCAN+rVV10 relaxation of a molecule in our DFT code, with the learned potential PET-MAD choosing the steps (2 atoms): 10 s on 8 vCPUs (AMD EPYC).", "r²SCAN+rVV10 single point of a molecule in our DFT code, with a search for lower electronic states (2 atoms): 15 s on 8 vCPUs (AMD EPYC).", "rev-vdW-DF2 single point of a molecule in our DFT code, with a search for lower electronic states (2 atoms): 17 s on 8 vCPUs (AMD EPYC).", "RPBE single point of a molecule in our DFT code, with a search for lower electronic states (2 atoms): 10 s on 8 vCPUs (AMD EPYC).", "HSE06-D3(BJ) single point of a molecule in our DFT code, with a search for lower electronic states (2 atoms): 17 s on 8 vCPUs (AMD EPYC).", "rev-vdW-DF2 single point in our DFT code, with a search for lower electronic states (160 atoms): 142 s on 16 vCPUs (AMD EPYC).", "RPBE single point in our DFT code, with a search for lower electronic states (160 atoms): 141 s on 16 vCPUs (AMD EPYC).", "HSE06-D3(BJ) single point in our DFT code, with a search for lower electronic states (160 atoms): 40 s on one H200.", "rev-vdW-DF2 single points on 3 structures in our DFT code, with a search for lower electronic states (160 atoms): 436 s on 16 vCPUs (AMD EPYC).", "RPBE single points on 3 structures in our DFT code, with a search for lower electronic states (160 atoms): 406 s on 16 vCPUs (AMD EPYC).", "HSE06-D3(BJ) single points on 3 structures in our DFT code, with a search for lower electronic states (160 atoms): 117 s on one H200.", "r²SCAN+rVV10 force constants by finite differences in our DFT code, 4 runs (158 to 160 atoms): 866 to 1,337 s each on 16 vCPUs (AMD EPYC).", "r²SCAN+rVV10 force constants by finite differences in our DFT code (2 atoms): 32 s on 8 vCPUs (AMD EPYC).", "single points of a molecule or a capped cluster in HSE06-D3(BJ), ωB97M-V, r²SCAN+rVV10, in a triple-zeta basis, in our DFT code, 5 runs (2 to 23 atoms): 5 to 37 s each on 8 vCPUs (AMD EPYC)."]}